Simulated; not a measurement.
{"formula": "Ti6VSb2", "space_group": "P-62m", "property": "altermagnetism and spin splitting", "method": {"name": "r²SCAN", "program": "dft", "known_error": "Its classing of a given order agreed with a second analysis for all 137 antiferromagnets in our tests, so it is as sure as the calculated order and structure."}, "notes": ["The values leave out spin–orbit coupling.", "The remaining notes are on the crystal's structure and ground state.", "r²SCAN can give a metal moments that are too large, or that the real one lacks, and can choose the wrong order."], "structure": {"cell": {"a": 7.303, "c": 3.505}, "sites": [["Ti", "3f", 0.3891, 0, 0], ["Ti", "3g", 0.7573, 0, 0.5], ["V", "1a", 0, 0, 0], ["Sb", "2d", "1/3", "2/3", 0.5]], "relaxed_in": "r²SCAN", "starting_structure": "a calculated one from the Alexandria database"}, "values": {"is_altermagnet": false, "largest_spin_moment_within_a_sphere_μB": 0.51}, "ground_state": {"method": "r²SCAN", "program": "dft", "energy_above_hull_meV_per_atom": 63, "magnetic_order": "antiferromagnetic"}, "notes_on_the_results": {"notes": ["In the calculated order, spins are parallel out to 3.07 Å, and opposed in all of the Ti2–Ti2 pairs at 3.51 Å and in all at 4.66 Å. An element's sites are numbered as they come in the structure. The real crystal's pattern can be another.", "It isn't an altermagnet, since a translation takes one spin's atoms to the other's, which makes the two spins' bands the same at every k-point. None of the orders that were searched is one."]}}